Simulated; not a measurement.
{"formula": "RbPtPb", "space_group": "C2/m", "property": "optical response and colour of a metal", "method": {"name": "r²SCAN", "program": "dft", "known_error": "In our tests on 21 metals, its reflectance near 633 nm missed the measured one by 4 percentage points in the median, but by 19 to 28 in copper, TiN and AuAl₂, and in an earlier test by 38 in VN."}, "notes": ["The spectrum is that of independent particles, without local fields or spin–orbit coupling. The free electrons' damping isn't calculated, but taken as 0.1 eV. The transitions between bands are smeared by 0.1 eV, and their lifetimes, which would smooth peaks and dips, are left out.", "The lowest plasmon is taken as the first energy at which ε₁ rises through zero with an ε₂ under 2, or under 5 if that zero is sharp. The strongest peak of energy loss can lie far higher. Over 8 eV ε₁ often grazes zero, so the plasmon can be many eV wide, and another zero could have counted. Its energy hasn't been tested against measurement."], "structure": {"cell": {"a": 12.888, "b": 4.575, "c": 6.637, "beta": 98.51}, "sites": [["Rb", "4i", 0.129, 0, 0.3598], ["Pt", "4i", 0.2065, 0, 0.9102], ["Pb", "4i", 0.4069, 0, 0.1497]], "relaxed_in": "r²SCAN", "starting_structure": "a calculated one from the Alexandria database"}, "values": {"unscreened_plasma_energy_of_free_electrons_eV": 3.35, "least_unscreened_plasma_energy_over_polarisations_eV": 1.09, "polarisation_of_plasmon_and_onset": "in the direction in which the crystal conducts best", "lowest_plasmon_eV": 8.24, "interband_onset_eV": null, "reflectance_percent": {"450 nm": 47, "550 nm": 42, "633 nm": 43, "650 nm": 44}, "permittivity_at_633_nm": {"ε1": -0.3, "ε2": 6.4}, "dip_in_reflectance": {"wavelength_nm": 560, "reflectance_percent": 42}, "interband_ε2": {"0.5 eV": 44, "0.75 eV": 27, "1 eV": 16, "1.25 eV": 11, "1.5 eV": 9.6, "2 eV": 6.2, "3 eV": 7.7, "5 eV": 5.1}, "plasmonic_quality_−ε1/ε2_at_633_nm": 0.05, "colour_CIELAB": {"L*": 71, "a*": 2, "b*": -4, "C*": 4}, "sunlight_absorbed_by_an_opaque_piece_percent": 52, "daylight_through_a_10_nm_film_percent": 45, "width_of_hyperbolic_range_eV": 1.47, "absorption_of_a_small_sphere_in_water_um2_per_um3": {"400 to 700 nm": 24, "700 to 1350 nm": 6.6}, "mean_interband_ε2_from_800_to_2500_nm": 20}, "ground_state": {"method": "r²SCAN", "program": "dft", "energy_above_hull_meV_per_atom": 26, "magnetic_order": "none"}, "notes_on_the_results": {"notes": ["A reflectance is a flat surface's at normal incidence, and the colour is that of its mirror reflection in daylight. They and ε are means over polarisations. The film is free-standing, and the sunlight is AM1.5G. The sphere is far smaller than the wavelength, and a value for a range is a mean over photon energy. The dip is the lowest clear local minimum from 390 to 750 nm, and its place is only rough.", "The crystal is so anisotropic that the film is calculated from the whole tensor of ε, and not from its mean. The film's value is the daylight that passes through flat grains which are much wider than the wavelength, averaged over all their orientations, for unpolarised light that falls face on. A single crystal 10 nm thick would pass 35 to 54%, depending on its orientation. A film whose grains are far smaller than its thickness would pass 46%, by Bruggeman's effective medium. We haven't tested either model of the grains against a measured film, and grains of a size between them can give a value outside both.", "The free electrons' plasma energy is 3.35 eV (5.4 along b, 1.9 perpendicular to the bc plane and 1.1 along c). The plasmon is given for light polarised in the direction in which the crystal conducts best. That polarisation's ε₁ first rises through zero at 4.16 eV, but with an ε₂ of 3.1 that is too damped to count as a plasmon. With such a loss a zero counts only if its width is under a fifth of its energy, and this one's width is 3.48 eV. The lowest zero that is sharp, or has little loss, is the plasmon at 8.24 eV.", "Up to 8 eV, the mean ε₂ of the transitions between bands has local peaks of 8.8 at 2.6 eV and 5.4 at 4.4 eV. For light polarised in the direction in which the crystal conducts best, the ε₂ of the transitions between bands is already over 1 at 0.3 eV, the lowest energy that is looked at, so no onset is given. A clear window, in which it stays under 1 just above the plasmon, is looked for only where the plasmon lies under 5 eV.", "At 633 nm, by axis, ε is −11 + 7.6i along b, 2.4 + 6.7i at 19° from a and 7.9 + 5.0i at 28° from c. Depending on the polarisation, the reflectance runs from 26 to 74%, a contrast of 48 points.", "Between 0.5 and 5 eV, a small sphere of it in water absorbs with its most prominent peak at 3.56 eV, where its cross-section for each volume is 63 μm² per μm³ and ε is −1.5 + 2.8i for the polarisation that absorbs most. The sphere's plasmon needs ε₁ near −3.5 and a small ε₂.", "From 1.13 eV to 2.60 eV the crystal is hyperbolic: ε₁ is negative for one polarisation and positive for another, and in both larger in size than ε₂. The loss matters least at 1.79 eV, where ε is −14 + 8.5i along b and 7.1 + 4.5i at 25° from c. Its lower end is set by the positive ε₁, and just beyond it ε is 4.5 + 4.6i perpendicular to the ab plane. Its upper end is set by the positive ε₁, and just beyond it ε is 8.7 + 8.8i at 21° from c.", "The remaining notes are on the crystal's structure and ground state.", "The crystal lies 26 meV per atom above another structure of this formula, one built by analogy with a form of RbInPb, in space group P2_1/m."]}, "run_times": {"this_property": ["r²SCAN single point with independent-particle optics (6 atoms, 360 k-points, 180-point k-mesh for the optics, 105 bands, k·p interpolation between the k-points): 2.4 min on 4 vCPUs (Intel Xeon)."]}}